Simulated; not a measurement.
{"formula": "Al2GeO5", "space_group": "Pnnm", "property": "surface energy and band edges", "of": {"face": "(1 0 1)", "termination": "O, with O at 0.21 Å and AlGe at 1.08 Å beneath it as cut"}, "method": {"name": "r²SCAN on a slab, with HSE06 for the band edges that are marked so", "program": "dft", "known_error": "In our tests on ten faces, ionisation energies were on average 0.4 eV off in HSE06 and 0.8 in r²SCAN, and up to 1.1 and 1.7 too low (MgO), and seven faces' affinities 0.3 and 0.4 eV off on average, and up to 0.9 and 1.2; the surface energy is untested."}, "notes": ["The band edges are the crystal's own, and leave out the face's states in the gap.", "The cut parts a slightly buckled plane of atoms, and a face that ends in the whole plane can have very different values.", "The cut breaks 10.2 Al–O (1.81 to 1.90 Å) bonds per nm², for the two new faces together.", "The slab is bare and stoichiometric. A learned potential (PET-OMat) chose its cut and starting positions, from which r²SCAN relaxed it, with its middle held. A reconstruction may have been missed.", "The remaining notes are on the crystal's structure and ground state.", "The gap in r²SCAN is typically 20 to 30% too narrow, by our tests."], "caution": "The crystal's structure or ground state is in some doubt; see the notes after the results.", "values": {"surface_energy_J_per_m2": 1.22, "ionisation_energy_eV": 8.0, "electron_affinity_eV": 3.48, "ionisation_energy_hse06_eV": 8.86, "electron_affinity_hse06_eV": 3.16, "gap_at_face_eV": 4.19, "filled_surface_states_above_valence_top_eV": 0.22, "empty_surface_states_below_conduction_bottom_eV": 0.11, "tensile_surface_stress_averaged_over_directions_N_per_m": 0.4, "outer_atoms_move_out_from_slab_middle_A": {"O": 0.06}}, "structure": {"cell": {"a": 7.933, "b": 8.049, "c": 5.664}, "sites": [["Al", "4e", 0, 0, 0.2431], ["Al", "4g", 0.1287, 0.3621, 0], ["Ge", "4g", 0.2461, 0.7531, 0], ["O", "4g", 0.0717, 0.1387, 0], ["O", "4g", 0.0973, 0.5969, 0], ["O", "4g", 0.4328, 0.6359, 0], ["O", "8h", 0.2281, 0.8775, 0.2511]], "relaxed_in": "r²SCAN", "starting_structure": "a calculated one from the Alexandria database", "slab": {"atoms": 160, "thickness_A": 23.0, "surface_cell": {"a": 8.05, "b": 9.75, "gamma": 90.0}}}, "ground_state": {"method": "r²SCAN", "program": "dft", "energy_above_hull_meV_per_atom": 22, "magnetic_order": "none"}, "notes_on_the_results": {"notes": ["The remaining notes are on the crystal's structure and ground state.", "The crystal lies 22 meV per atom above another structure of this formula, one built by analogy with a form of Al₂SiO₅, in space group P-1."]}, "run_times": {"this_property": ["The learned potential PET-OMat, first guess at the structure, which DFT may not use (32 atoms): 11 s on 4 vCPUs (AMD EPYC).", "The learned potential PET-OMat, screening and relaxations of candidate slabs, 3 runs (at most 128 atoms): from 2.4 min (1 face) to 14 min (12 faces) on 16 vCPUs (AMD EPYC), summing to 20 min.", "r²SCAN relaxation in a fixed cell, 6 runs (cell with vacuum): from 26 s (64 atoms, 6 k-points, 5 steps) to 2.2 min (192 atoms, 4 k-points, 6 steps) on 16 vCPUs (AMD EPYC), summing to 6.0 min.", "r²SCAN single point, 9 runs (cell with vacuum): from 17 s (64 atoms, 6 k-points) to 97 s (192 atoms, 6 k-points) on 16 vCPUs (AMD EPYC), summing to 6.0 min.", "r²SCAN single point, 3 runs (32 atoms): from 17 s (40 k-points) to 28 s (48 k-points) on 4 vCPUs (AMD EPYC), summing to 66 s.", "r²SCAN single point with band energies, 3 runs (cell with vacuum): from 63 s (96 atoms, 8 k-points, bands at 18 k-points) to 3.9 min (192 atoms, 6 k-points, bands at 14 k-points) on 16 vCPUs (AMD EPYC), summing to 6.2 min.", "r²SCAN single point with band energies, 2 runs (32 atoms, bands at 1 k-point): 12 s (16 k-points) and 14 s (36 k-points) on 4 vCPUs (AMD EPYC).", "HSE06 single point (32 atoms, 16 k-points): 16 s on 16 vCPUs (AMD EPYC).", "HSE06 single point (64 atoms, 6 k-points, cell with vacuum): 29 min on 16 vCPUs (AMD EPYC).", "HSE06 single point, 2 runs (cell with vacuum): 26 min (96 atoms, 4 k-points) and 55 min (128 atoms, 2 k-points) on 32 vCPUs (AMD EPYC).", "Together these used 61 vCPU-hours.", "These runs were for 3 cuts of its faces together."]}}